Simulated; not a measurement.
{"formula": "Ga2CrMoO6", "space_group": "C2/c", "property": "orbital make-up of the electronic states", "method": {"name": "r²SCAN+U (U = 1 eV on Cr and 2.7 eV on Mo), with Löwdin's projections of the states", "program": "our DFT code", "known_error": "In our tests on eleven compounds of Cr to Ni, VASP's U, which acts on other orbitals than our DFT code's, gave the d states 1 to 9 points more of the valence edge, in one made the lowest empty state another band's, and moved the d states' centre up by up to 0.4 eV and the anion's p down by up to 0.6 in the five where those were compared, while another choice of orbitals often changes a share by 10 to 60% of itself."}, "notes": ["Our DFT code projects the states on free atoms' orbitals, made orthogonal by Löwdin's method, and our own script averages over energy, so counts and shares are approximate.", "A shell's centre is the mean energy of the middle 80% of its filled states, over all its element's atoms, and its marks are the means around their 10% and 90% points. Its count includes its share of the bonds, so a formally empty shell has one too.", "What a shell has below the lowest energy that is counted, as in the 2s bands of N, O and F, is left out, so its count can be short.", "Energies are from the valence-band top, and states are counted down to −12 eV, or −17 for Ga 4s. A shell may have gaps between its marks, so its centre is a mean and needn't be a level. Weight in a distant band can pull a mark far out, and the centre too.", "The U lowers the filled states of the shell that it acts on and raises the empty ones, so these figures depend on its size.", "The shares of the highest filled and the lowest empty state are means over any states that are degenerate with them. Those within 0.3 eV can differ, since a flatter band nearby can outweigh that state.", "The rest of the states lies in shells that aren't named, such as most elements' outer s, or in no orbital, as between the atoms. Most metals' empty p shells aren't projected on, so their neighbours' counts and shares take in part of that weight.", "The remaining notes are on the crystal's structure and ground state.", "The gap in r²SCAN+U may be too narrow, but a U on Mo or W can also open a gap in a crystal that is really a metal.", "r²SCAN+U can choose the wrong magnetic order, or give one to a crystal that really has none."], "values": {"filled_shells": {"Ga 4s": {"electrons_per_atom": 0.5, "centre_eV": -7.05, "lower_mark_eV": -7.9, "upper_mark_eV": -4.1}, "Ga 4p": {"electrons_per_atom": 0.7, "centre_eV": -4.99, "lower_mark_eV": -6.6, "upper_mark_eV": -2.6}, "Cr 3d": {"electrons_per_atom": 4.1, "centre_eV": -2.82, "lower_mark_eV": -5.8, "upper_mark_eV": -1.0}, "Mo 4d": {"electrons_per_atom": 4.0, "centre_eV": -2.54, "lower_mark_eV": -6.1, "upper_mark_eV": -0.2}, "O 2p": {"electrons_per_atom": 5.0, "centre_eV": -4.01, "lower_mark_eV": -6.5, "upper_mark_eV": -1.8}}, "shares_within_0.3_eV_of_the_valence_band_top_percent": {"Mo 4d": 55, "O 2p": 40, "Cr 3d": 2, "Ga 4p": 1, "the rest": 2}, "shares_within_0.3_eV_of_the_conduction_band_bottom_percent": {"Cr 3d": 65, "O 2p": 15, "Ga 4p": 3, "Ga 4s": 3, "Mo 4d": 2, "the rest": 13}, "shares_of_the_highest_filled_state_percent": {"Mo 4d": 49, "O 2p": 46, "Cr 3d": 2, "the rest": 2}, "shares_of_the_lowest_empty_state_percent": {"Cr 3d": 68, "O 2p": 11, "Ga 4p": 3, "Ga 4s": 2, "Mo 4d": 2, "the rest": 14}}, "structure": {"cell": {"a": 9.673, "b": 8.916, "c": 5.314, "beta": 100.68}, "sites": [["Ga", "8f", 0.1916, 0.0929, 0.3077], ["Cr", "4e", 0, 0.4093, 0.25], ["Mo", "4e", 0, 0.7653, 0.25], ["O", "8f", 0.1107, 0.4183, 0.6134], ["O", "8f", 0.1153, 0.2564, 0.1286], ["O", "8f", 0.1338, 0.0755, 0.6168]], "relaxed_in": "r²SCAN+U (U = 1 eV on Cr and 2.7 eV on Mo)", "starting_structure": "a calculated one from the Alexandria database"}, "ground_state": {"method": "r²SCAN+U", "program": "our DFT code", "energy_above_hull_meV_per_atom": 7, "magnetic_order": "antiferromagnetic"}, "run_times": {"this_property": ["Our DFT code, r²SCAN+U single point with density of states (40 atoms, 60 k-points, 495-point k-mesh for the density of states, spin-polarised): 6.0 min on 16 vCPUs (AMD EPYC)."]}}